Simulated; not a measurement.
{"formula": "La2Sc", "space_group": "P-62m", "property": "Bader charges", "method": {"name": "r²SCAN, with Bader's analysis of the density", "program": "our DFT code", "known_error": "In our tests on over 100 crystals, our DFT code's and VASP's mean charges of an element differed by 0.01 e in the median, and by about 0.3 e at most, in perchlorates, where our DFT code's match a calculation with all the electrons."}, "notes": ["Sites are numbered by element in the order of the structure's list, and are given only where an element's atoms differ by 0.05 e or more.", "A Bader charge is not an oxidation state: in a salt it's usually smaller, and in an alloy it also counts how the atoms share the space.", "Our own script averages the atoms' charges, and gives any maximum of the density on a bond between two like atoms of a non-metal or metalloid to those atoms.", "Electrons between the atoms, as in an electride, count as an atom's unless the density has a maximum there."], "caution": "The crystal's structure or ground state is in some doubt; see the notes after the results.", "structure": {"cell": {"a": 9.82, "c": 3.557}, "sites": [["La", "3f", 0.357, 0, 0], ["La", "3g", 0.6945, 0, 0.5], ["Sc", "1a", 0, 0, 0], ["Sc", "2d", "1/3", "2/3", 0.5]], "relaxed_in": "r²SCAN", "starting_structure": "a calculated one from the Alexandria database"}, "values": {"mean_charges_e": {"La": 0.07, "Sc": -0.14}, "charges_of_unlike_sites_e": {"La1": 0.18, "La2": -0.04}, "mean_basin_volumes_Å3": {"La": 34.8, "Sc": 29.3}}, "ground_state": {"method": "r²SCAN", "program": "our DFT code", "energy_above_hull_meV_per_atom": 72, "magnetic_order": "antiferromagnetic"}, "notes_on_the_results": {"notes": ["The remaining notes are on the crystal's structure and ground state.", "DFT often gives a metal weak moments that the real one lacks, so this one's may not be real.", "In its magnetic order, a distortion shifts atoms by up to 0.03 Å, which is averaged out in the structure that is given."]}, "run_times": {"this_property": ["Our DFT code, r²SCAN single point with Bader charges, 2 runs (36 atoms, 240 k-points, spin-polarised): 2.6 to 3.2 h each on 16 vCPUs (Intel Xeon).", "Our DFT code, r²SCAN single point with Bader charges, with its SCF unconverged (36 atoms, 240 k-points, spin-polarised): 3.4 h on 16 vCPUs (Intel Xeon).", "Our DFT code, r²SCAN single point with Bader charges, out of memory (36 atoms, 240 k-points, spin-polarised): 2 s on 32 vCPUs (Intel Xeon).", "Together these used 147 vCPU-hours."]}}